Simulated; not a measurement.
{"formula": "ZrB2", "space_group": "P6/mmm", "property": "a calculation that gave no result", "of": "relaxed structure and ground state", "method": {"name": "AM05", "program": "VASP 6.6.1", "in_general": "The crystal is relaxed with density functional theory in VASP, a plane-wave PAW code, using AM05, a GGA functional, with spin. DFT starts from a learned potential's guess (PET-MAD or PET-OMat) where that lies near the starting structure, and from the starting structure too where the guess goes far. A few collinear magnetic orders are tried wherever a moment survives, and the relaxation keeps the starting symmetry unless such an order lowers it. All this is at 0 K, for perfectly ordered crystals, without zero-point energy, spin–orbit coupling, a Hubbard U or long-range dispersion forces. VASP gives the energies, forces and stresses, and our own optimiser moves the atoms and the cell, with the stress corrected for the finite cutoff."}, "notes": ["Its times may leave out other runs that it had begun."], "structure": {"relaxed_in": null, "starting_structure": "a measured one from the Crystallography Open Database", "before_relaxation": {"space_group": "P6/mmm", "cell": {"a": 3.165, "c": 3.52}, "sites": [["Zr", "1a", 0, 0, 0], ["B", "2d", "1/3", "2/3", 0.5]]}}, "notes_on_the_results": {"notes": ["The electrons did not reach self-consistency."]}, "run_times": {"this_calculation": ["VASP, AM05 single point (3 atoms, 180 k-points, spin-polarised, light settings): 1.9 min on 16 vCPUs (AMD EPYC).", "The learned potential PET-OMat, finite-difference Hessian to precondition DFT's relaxation (3 atoms): 11 s on 4 vCPUs (AMD EPYC).", "VASP, AM05 relaxation, with its SCF unconverged, 2 runs (3 atoms, 900 k-points): 48 to 50 s each on 16 vCPUs (AMD EPYC).", "VASP, check of an input that wasn't run, unfinished: 2 s on 16 vCPUs (AMD EPYC).", "Together these used 57 vCPU-minutes."]}}